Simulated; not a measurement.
{"formula": "TlScMo2O8", "space_group": "P-3m1", "property": "large polarons", "method": {"name": "r²SCAN, by Fröhlich's model and Feynman's solution of it, from the band masses, the Born charges and the vibrations at Γ", "program": "dft", "known_error": "In our tests on six simple semiconductors and halides, the electrons' coupling lay within 20% of the value that follows from measurements in five (listed by Devreese, arXiv:cond-mat/0004497) and was half of it in CuCl (whose measured phonon we took from memory), and holes, edges of d or f bands and compounds of Pb, Bi or Po weren't tested."}, "notes": ["Spin–orbit coupling is left out. Where an edge is made of the levels of Tl, other than s levels, it can change that carrier's mass severalfold, and the other values change with the mass.", "Masses are in electron masses, at the polar phonons' energy from each band edge, and α is the Fröhlich coupling. The model leaves out short-range forces, which can trap a carrier whatever its α.", "The remaining notes are on the crystal's structure and ground state.", "A real form can lie above another if it is made at high pressure or temperature. DFT can also misrank two forms, as r²SCAN puts rutile above anatase, and hcp Co above bcc.", "In a wide-gap oxide of Ti, V, Nb, Ta, Mo or W, the gap in r²SCAN is typically 0 to 15% below the measured edge of absorption, by our tests."], "caution": "Some of these results are doubtful; see the notes after them.", "values": {"electron_frohlich_coupling": null, "electron_polaron_binding_meV": null, "electron_polaron_mass_m_e": null, "hole_frohlich_coupling": null, "hole_polaron_binding_meV": null, "hole_polaron_mass_m_e": null, "mean_longitudinal_polar_phonon_meV": null}, "structure": {"cell": {"a": 5.815, "c": 7.42}, "sites": [["Tl", "1a", 0, 0, 0], ["Sc", "1b", 0, 0, 0.5], ["Mo", "2d", "1/3", "2/3", 0.2545], ["O", "2d", "1/3", "2/3", 0.0225], ["O", "6i", 0.1658, 0.8342, 0.3311]], "relaxed_in": "r²SCAN", "starting_structure": "a calculated one from the Materials Project"}, "ground_state": {"method": "r²SCAN", "program": "dft", "energy_above_hull_meV_per_atom": 7, "magnetic_order": "none"}, "notes_on_the_results": {"notes": ["A polar vibration is so soft that the coupling depends on small errors in the forces. The lowest polar one lies at 30 cm⁻¹, and its kinetic energy is 62% Tl, 16% Mo and 16% O. Adding (2.5 meV)² to the square of each vibration's energy changes the coupling by more than our limit of 8%.", "ε∞ is 3.41 and ε₀ is 11.4, and 1/ε∞ − 1/ε₀, as a mean over directions, is 0.206. The longitudinal polar modes that screen most lie between 8 and 117 meV. One mean stands for them only roughly. Of all this, only ε∞ counts as a value.", "Electrons, at Γ: the conductivity mass is 1.5, and α uses ⟨√m⟩² = 1.7, over 2 bands. Summed over the polar modes, α is 5.83, and with a mean phonon of 39 meV the length √(ħ/2mω) is 7.5 Å. The polaron is bound by 254 meV, and its mass is 17. With the band's anisotropy, the coupling is taken to add to the polaron's mass as α = 6.71 would in a round band. The bands' mixing, which is left out, would make the polaron heavier. By direction and band, the masses run from about 0.78 to 8.8 or more, so one mass stands for them only roughly. The polaron's binding and mass are unsure, since so strongly coupled a carrier may well trap itself and hop, which a large polaron's model doesn't describe. None of these numbers for the electrons counts as a value, since they rest on that soft vibration.", "Holes, at A: the conductivity mass is 1.3, and α uses ⟨√m⟩² = 1.6. Summed over the polar modes, α is 5.56, and with a mean phonon of 41 meV the length √(ħ/2mω) is 7.6 Å. The polaron is bound by 250 meV, and its mass is 20. With the band's anisotropy, the coupling is taken to add to the polaron's mass as α = 7.08 would in a round band. By direction and band, the masses run from about 0.62 to 3.2 or more, so one mass stands for them only roughly. The polaron's binding and mass are unsure, since so strongly coupled a carrier may well trap itself and hop, which a large polaron's model doesn't describe. None of these numbers for the holes counts as a value, since they rest on that soft vibration, and since in r²SCAN another valley at H, or a flat stretch of the band, lies within 0.05 eV of their edge, and the model leaves that out.", "The remaining notes are on the crystal's structure and ground state.", "The crystal lies 7 meV per atom above another structure of this formula, one from the Materials Project in space group Pnma."]}, "run_times": {"this_property": ["r²SCAN DFPT Γ-point phonons, permittivity and Born charges with their ground state (12 atoms, 48 k-points, further k-points of its own for the field's response): 48 s on 4 vCPUs (Intel Xeon 6975P-C).", "r²SCAN single point with band energies, 5 runs (12 atoms, 48 k-points): from 4 s (bands at 4 k-points) to 16 s (bands at 56 k-points) on 4 vCPUs (Intel Xeon), summing to 44 s.", "Together these used 6.1 vCPU-minutes."]}}